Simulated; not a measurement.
{"formula": "Sr2Cu(PO4)2", "space_group": "C2/m", "property": "shifts of the vibrations at Γ with pressure", "method": {"name": "harmonic modes at Γ, from force constants by displacements in r²SCAN, in cells with 2% less and more volume, with the shape and atoms relaxed, in the same magnetic order", "program": "The DFT code, with our own scripts for the modes and their slopes", "known_error": "We haven't tested a magnet's slopes against measurement, but in 14 insulators without moments, half of 62 measured slopes, all under 10 cm⁻¹ per GPa, were met within 0.4."}, "notes": ["A Grüneisen parameter is −d ln ν/d ln V, and a slope is that times the frequency over the bulk modulus, both at zero pressure and 0 K.", "In our tests, two codes' Grüneisen parameters differed by up to 0.15 for lines above 170 cm⁻¹, and mostly by up to 0.4 for those from 90 to 150, and none under 90 was compared. For a line near 90 cm⁻¹ that pressure softens fast, they were −5.9 and −4.4.", "Polar modes are taken at their transverse frequencies.", "The magnetic order lowers the symmetry, and so splits some lines. Their means are given.", "The cell's angles change too, so the axes' changes needn't add up to the volume's.", "The remaining notes are on the crystal's structure and ground state.", "r²SCAN can choose the wrong magnetic order, or give one to a crystal that really has none."], "caution": "The crystal's structure or ground state is in some doubt; see the notes after the results.", "structure": {"cell": {"a": 11.535, "b": 5.081, "c": 6.577, "beta": 106.52}, "sites": [["Sr", "4i", 0.3287, 0, 0.2836], ["Cu", "2a", 0, 0, 0], ["P", "4i", 0.3576, 0, 0.7914], ["O", "4i", 0.2288, 0, 0.6403], ["O", "4i", 0.451, 0, 0.6696], ["O", "8j", 0.1301, 0.2547, 0.061]], "relaxed_in": "r²SCAN", "starting_structure": "a calculated one from the Materials Project"}, "values": {"highest_mode_slope_cm-1_per_GPa": 6.2, "highest_mode_gruneisen_parameter": 0.39, "least_gruneisen_parameter_of_modes_from_50_cm-1": -0.2, "modes": [{"frequency_cm-1": 91, "symmetry": "Bg", "allowed_in": "Raman", "gruneisen_parameter": -0.2, "slope_cm-1_per_GPa": -0.3, "kinetic_energy_and_motion": "Sr 65%, O 26%"}, {"frequency_cm-1": 99, "symmetry": "Ag", "allowed_in": "Raman", "gruneisen_parameter": 3.5, "slope_cm-1_per_GPa": 4.9, "kinetic_energy_and_motion": "Sr 80%, O 16%"}, {"frequency_cm-1": 120, "symmetry": "Bg", "allowed_in": "Raman", "gruneisen_parameter": 2.3, "slope_cm-1_per_GPa": 3.8, "kinetic_energy_and_motion": "O 73%, Sr 24%; turns PO₄ groups"}, {"frequency_cm-1": 130, "symmetry": "Au", "allowed_in": "infrared", "gruneisen_parameter": 3.1, "slope_cm-1_per_GPa": 5.6, "kinetic_energy_and_motion": "Sr 40%, Cu 29%, O 28%"}, {"frequency_cm-1": 139, "symmetry": "Ag", "allowed_in": "Raman", "gruneisen_parameter": 1.4, "slope_cm-1_per_GPa": 2.7, "kinetic_energy_and_motion": "Sr 72%, O 16%"}, {"frequency_cm-1": 141, "symmetry": "Bu", "allowed_in": "infrared", "gruneisen_parameter": 1.3, "slope_cm-1_per_GPa": 2.6, "kinetic_energy_and_motion": "Cu 62%, Sr 35%"}, {"frequency_cm-1": 146, "symmetry": "Bu", "allowed_in": "infrared", "gruneisen_parameter": 2.4, "slope_cm-1_per_GPa": 4.9, "kinetic_energy_and_motion": "O 54%, Cu 21%, Sr 20%"}, {"frequency_cm-1": 153, "symmetry": "Au", "allowed_in": "infrared", "gruneisen_parameter": 0.9, "slope_cm-1_per_GPa": 1.9, "kinetic_energy_and_motion": "O 74%, Sr 18%; turns PO₄ groups"}, {"frequency_cm-1": 171, "symmetry": "Bg", "allowed_in": "Raman", "gruneisen_parameter": 3.18, "slope_cm-1_per_GPa": 7.6, "kinetic_energy_and_motion": "O 82%; turns PO₄ groups"}, {"frequency_cm-1": 187, "symmetry": "Bu", "allowed_in": "infrared", "gruneisen_parameter": 1.87, "slope_cm-1_per_GPa": 4.9, "kinetic_energy_and_motion": "Sr 43%, O 31%, Cu 16%"}, {"frequency_cm-1": 188, "symmetry": "Ag", "allowed_in": "Raman", "gruneisen_parameter": 1.78, "slope_cm-1_per_GPa": 4.7, "kinetic_energy_and_motion": "O 57%, Sr 26%, P 17%; shifts PO₄ groups"}, {"frequency_cm-1": 205, "symmetry": "Au", "allowed_in": "infrared", "gruneisen_parameter": 1.13, "slope_cm-1_per_GPa": 3.2, "kinetic_energy_and_motion": "O 97%; turns PO₄ groups"}, {"frequency_cm-1": 231, "symmetry": "Bu", "allowed_in": "infrared", "gruneisen_parameter": 2.02, "slope_cm-1_per_GPa": 6.5, "kinetic_energy_and_motion": "O 54%, Sr 19%"}, {"frequency_cm-1": 235, "symmetry": "Ag", "allowed_in": "Raman", "gruneisen_parameter": 2.25, "slope_cm-1_per_GPa": 7.4, "kinetic_energy_and_motion": "O 62%, P 21%, Sr 17%; shifts PO₄ groups"}, {"frequency_cm-1": 243, "symmetry": "Bg", "allowed_in": "Raman", "gruneisen_parameter": 1.73, "slope_cm-1_per_GPa": 5.9, "kinetic_energy_and_motion": "O 90%; turns PO₄ groups"}, {"frequency_cm-1": 294, "symmetry": "Ag", "allowed_in": "Raman", "gruneisen_parameter": 1.3, "slope_cm-1_per_GPa": 5.3, "kinetic_energy_and_motion": "O 75%, P 20%"}, {"frequency_cm-1": 312, "symmetry": "Au", "allowed_in": "infrared", "gruneisen_parameter": 1.09, "slope_cm-1_per_GPa": 4.7, "kinetic_energy_and_motion": "O 53%, Cu 45%"}, {"frequency_cm-1": 335, "symmetry": "Bu", "allowed_in": "infrared", "gruneisen_parameter": 0.89, "slope_cm-1_per_GPa": 4.2, "kinetic_energy_and_motion": "Cu 51%, O 36%"}, {"frequency_cm-1": 419, "symmetry": "Ag", "allowed_in": "Raman", "gruneisen_parameter": 0.69, "slope_cm-1_per_GPa": 4.0, "kinetic_energy_and_motion": "O 98%; bends PO₄ groups"}, {"frequency_cm-1": 436, "symmetry": "Bg", "allowed_in": "Raman", "gruneisen_parameter": 0.6, "slope_cm-1_per_GPa": 3.6, "kinetic_energy_and_motion": "O 99%; bends PO₄ groups"}, {"frequency_cm-1": 463, "symmetry": "Bu", "allowed_in": "infrared", "gruneisen_parameter": 0.82, "slope_cm-1_per_GPa": 5.3, "kinetic_energy_and_motion": "O 98%; bends PO₄ groups"}, {"frequency_cm-1": 469, "symmetry": "Au", "allowed_in": "infrared", "gruneisen_parameter": 0.52, "slope_cm-1_per_GPa": 3.4, "kinetic_energy_and_motion": "O 96%; bends PO₄ groups"}, {"frequency_cm-1": 539, "symmetry": "Bu", "allowed_in": "infrared", "gruneisen_parameter": 0.26, "slope_cm-1_per_GPa": 2.0, "kinetic_energy_and_motion": "O 77%, P 23%; bends PO₄ groups"}, {"frequency_cm-1": 552, "symmetry": "Bg", "allowed_in": "Raman", "gruneisen_parameter": 0.14, "slope_cm-1_per_GPa": 1.1, "kinetic_energy_and_motion": "O 73%, P 27%; bends PO₄ groups"}, {"frequency_cm-1": 560, "symmetry": "Au", "allowed_in": "infrared", "gruneisen_parameter": 0.15, "slope_cm-1_per_GPa": 1.2, "kinetic_energy_and_motion": "O 63%, P 31%; bends PO₄ groups"}, {"frequency_cm-1": 581, "symmetry": "Ag", "allowed_in": "Raman", "gruneisen_parameter": 0.36, "slope_cm-1_per_GPa": 2.9, "kinetic_energy_and_motion": "O 83%, P 17%; bends PO₄ groups"}, {"frequency_cm-1": 620, "symmetry": "Bu", "allowed_in": "infrared", "gruneisen_parameter": 0.41, "slope_cm-1_per_GPa": 3.5, "kinetic_energy_and_motion": "O 73%, P 22%; bends PO₄ groups"}, {"frequency_cm-1": 622, "symmetry": "Ag", "allowed_in": "Raman", "gruneisen_parameter": 0.41, "slope_cm-1_per_GPa": 3.6, "kinetic_energy_and_motion": "O 79%, P 21%; bends PO₄ groups"}, {"frequency_cm-1": 936, "symmetry": "Au", "allowed_in": "infrared", "gruneisen_parameter": 0.4, "slope_cm-1_per_GPa": 5.2, "kinetic_energy_and_motion": "O 59%, P 41%; stretches P–O antisymmetrically"}, {"frequency_cm-1": 937, "symmetry": "Bg", "allowed_in": "Raman", "gruneisen_parameter": 0.39, "slope_cm-1_per_GPa": 5.2, "kinetic_energy_and_motion": "O 58%, P 42%; stretches P–O antisymmetrically"}, {"frequency_cm-1": 948, "symmetry": "Bu", "allowed_in": "infrared", "gruneisen_parameter": 0.34, "slope_cm-1_per_GPa": 4.5, "kinetic_energy_and_motion": "O 98%; stretches P–O symmetrically"}, {"frequency_cm-1": 951, "symmetry": "Ag", "allowed_in": "Raman", "gruneisen_parameter": 0.32, "slope_cm-1_per_GPa": 4.2, "kinetic_energy_and_motion": "O 99%; stretches P–O symmetrically"}, {"frequency_cm-1": 1028, "symmetry": "Bu", "allowed_in": "infrared", "gruneisen_parameter": 0.26, "slope_cm-1_per_GPa": 3.8, "kinetic_energy_and_motion": "O 61%, P 39%; stretches P–O antisymmetrically"}, {"frequency_cm-1": 1064, "symmetry": "Ag", "allowed_in": "Raman", "gruneisen_parameter": 0.24, "slope_cm-1_per_GPa": 3.6, "kinetic_energy_and_motion": "O 56%, P 44%; stretches P–O antisymmetrically"}, {"frequency_cm-1": 1106, "symmetry": "Bu", "allowed_in": "infrared", "gruneisen_parameter": 0.38, "slope_cm-1_per_GPa": 5.9, "kinetic_energy_and_motion": "O 57%, P 43%; stretches P–O antisymmetrically"}, {"frequency_cm-1": 1128, "symmetry": "Ag", "allowed_in": "Raman", "gruneisen_parameter": 0.39, "slope_cm-1_per_GPa": 6.2, "kinetic_energy_and_motion": "O 59%, P 41%; stretches P–O antisymmetrically"}], "bulk_modulus_GPa": 72, "percent_change_of_axes_for_1_percent_of_volume": {"a": 0.3, "b": 0.21, "c": 0.46}}, "ground_state": {"method": "r²SCAN", "program": "dft", "energy_above_hull_meV_per_atom": 0, "magnetic_order": "antiferromagnetic"}, "notes_on_the_results": {"notes": ["A separate calculation of its harmonic spectrum, by frozen waves, found no imaginary mode at its own wavevectors.", "The remaining notes are on the crystal's structure and ground state.", "Without a U, the gap in r²SCAN of a compound with moments on an open d shell can be several times too narrow."]}, "run_times": {"this_property": ["r²SCAN relaxation in a fixed cell, 11 runs (26 atoms, 108 k-points, spin-polarised): from 25 s (4 steps) to 82 s (5 steps) on 16 vCPUs (AMD EPYC), summing to 7.8 min.", "r²SCAN finite-difference Γ-point phonons with their ground state, 3 runs (26 atoms, 48 k-points, spin-polarised): 7.7 to 8.7 min each on 16 vCPUs (AMD EPYC), summing to 25 min.", "Together these used 8.6 vCPU-hours."]}}